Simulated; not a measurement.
{"formula": "Pt3Cu4", "space_group": "Imm2", "property": "orbital make-up of the electronic states", "method": {"name": "r²SCAN, with Löwdin's projections of the states", "program": "our DFT code", "known_error": "In our tests on 61 crystals, our DFT code and VASP agreed within 0.05 eV on a centre and 1 point on a share nine times in ten, but another choice of orbitals often changes a share by 10 to 60% of itself, and typically moves a centre by 0.1 eV, or by 0.3 for an early metal's d and 0.7 for a metal's p."}, "notes": ["Our DFT code projects the states on free atoms' orbitals, made orthogonal by Löwdin's method, and our own script averages over energy, so counts and shares are approximate.", "A shell's centre is the mean energy of the middle 80% of its filled states, over all its element's atoms, and its marks are the means around their 10% and 90% points. Its count includes its share of the bonds, so a formally empty shell has one too.", "Energies are from the Fermi level, and states are counted down to −12 eV. A shell may have gaps between its marks, so its centre is a mean and needn't be a level. Weight in a distant band can pull a mark far out, and the centre too.", "Densities of states are of both spins, and are converged to about 5%, except beside narrow peaks and in dips. Those at the Fermi level are averaged over about 0.1 eV, so beside a steep edge they take in its tail.", "The rest of the states lies in shells that aren't named, such as most elements' outer s, or in no orbital, as between the atoms. Most metals' empty p shells aren't projected on, so their neighbours' counts and shares take in part of that weight.", "These states are calculated without spin–orbit coupling, which would split Pt 5d."], "caution": "The crystal's structure or ground state is in some doubt; see the notes after the results.", "structure": {"cell": {"a": 2.704, "b": 3.658, "c": 18.797}, "sites": [["Pt", "2a", 0, 0, 0], ["Pt", "2a", 0, 0, 0.1459], ["Pt", "2a", 0, 0, 0.4171], ["Cu", "2a", 0, 0, 0.2817], ["Cu", "2a", 0, 0, 0.5723], ["Cu", "2a", 0, 0, 0.7157], ["Cu", "2a", 0, 0, 0.8482]], "relaxed_in": "r²SCAN", "starting_structure": "a calculated one from the Alexandria database"}, "values": {"filled_shells": {"Pt 5d": {"electrons_per_atom": 9.1, "centre_eV": -3.18, "lower_mark_eV": -5.7, "upper_mark_eV": -0.6}, "Cu 3d": {"electrons_per_atom": 9.8, "centre_eV": -2.56, "lower_mark_eV": -4.3, "upper_mark_eV": -1.2}}, "states_at_the_fermi_level_per_eV_per_atom": 0.58, "mean_states_per_eV_per_atom_in_ranges_from_the_fermi_level": {"−1.5 to 0 eV": 1.34, "−0.3 to 0 eV": 0.83, "0 to 0.3 eV": 0.41, "0 to 1.5 eV": 0.32}, "shares_at_the_fermi_level_percent": {"Pt 5d": 63, "Cu 3d": 19, "the rest": 18}, "states_at_the_fermi_level_per_eV_per_atom_of_its_element": {"Pt 5d": 0.85, "Cu 3d": 0.2}}, "ground_state": {"method": "r²SCAN", "program": "our DFT code", "energy_above_hull_meV_per_atom": 66, "magnetic_order": "none"}, "notes_on_the_results": {"notes": ["Within 1.5 eV of the Fermi level the density of states, per eV and atom and averaged over about 0.1 eV, is highest (2.39) at the lower end of that range. Within 1.5 eV of the Fermi level it is lowest (0.27) at the upper end of that range.", "The remaining notes are on the crystal's structure and ground state.", "Another structure of this formula, one from Alexandria in space group R-3, lies 26 meV per atom below the crystal."]}, "run_times": {"this_property": ["Our DFT code, r²SCAN single point with density of states (7 atoms, 13×13×13 k-mesh, 24×24×24 k-mesh for the density of states): 3.5 min on 16 vCPUs (Intel Xeon)."]}}